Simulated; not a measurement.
{"formula": "Au8Zn3", "space_group": "C2/m", "property": "relaxed structure and formation energy", "method": {"name": "r²SCAN", "program": "dft", "known_error": "On alloys and other crystals with few anions or none in our tests, it missed measured formation enthalpies by 0.05 eV per atom and volumes by 1.5% on average. Its competing phases and elements may have used any of our builds. Put on one zero, their energies agreed within 0.13 meV per atom in nine of ten, but about one magnetic run in fifty ended in another state."}, "notes": ["A learned potential took the relaxation's first steps, and DFT finished it. No distortion of lower symmetry was looked for, except any that an order of spins or orbitals brings, so the crystal may be unstable against one.", "The values with spin–orbit coupling rest on a further run, with no atom moved. All the others leave it out.", "The hull is built from a list of measured and predicted phases of these elements, in the same method. Most of those were relaxed by a learned potential and then loosely by DFT, which in a few left the potential's cell as it was.", "In our tests the cohesive energies of 22 transition metals missed by 0.4 eV per atom on average, and a compound carries its elements' errors in proportion.", "The states at the Fermi level are averaged over about 0.1 eV.", "A label such as Au1 counts that element's sites, in the structure's order.", "The formation energy is relative to fcc Au and hcp Zn.", "Our list of phases has no other structure of this formula, so none was compared."], "values": {"formation_energy_eV_per_atom": -0.143, "energy_above_hull_meV_per_atom": 14, "cohesive_energy_eV_per_atom": 3.03, "band_gap_eV": 0.0, "states_at_fermi_level_per_eV_per_atom": 0.24, "unenhanced_sommerfeld_coefficient_mJ_per_K2_per_mol_of_atoms": 0.56, "density_g_per_cm3": 16.12, "volume_Å3_per_atom": 16.59, "magnetic_order": "none", "formation_energy_with_spin_orbit_eV_per_atom": -0.148, "band_gap_with_spin_orbit_eV": 0.0, "states_at_fermi_level_with_spin_orbit_per_eV_per_atom": 0.24, "dimensions_of_bonding": 3, "is_polar": false, "nearest_neighbours_Å": {"Au–Zn": 2.66}, "neighbours": {"Au1": "4 Zn (2 at 2.67, 1 at 3.11 and 1 at 3.21 Å) and 8 Au at 2.83 to 2.93 Å", "Au2": "4 Zn (2 at 2.66, 1 at 3.13 and 1 at 3.20 Å) and 8 Au at 2.82 to 2.97 Å", "Au3": "5 Zn (2 at 2.72, 2 at 2.77 and 1 at 3.17 Å) and 7 Au at 2.86 to 2.98 Å", "Au4": "4 Zn (2 at 2.78 and 2 at 2.83 Å) and 8 Au at 2.88 to 2.97 Å [cuboctahedron]", "Zn1": "12 Au at 2.66 to 3.20 Å", "Zn2": "11 Au (8 at 2.67 to 2.78 and 3 at 3.13 to 3.21 Å) and 1 Zn at 2.97 Å"}, "lowest_mixture_of_other_formulas": [{"formula": "Au3Zn", "space_group": "Cmce", "share_of_atoms": 0.818, "formation_energy_eV_per_atom": -0.149, "structure_is_from": "the Materials Project"}, {"formula": "Au5Zn3", "space_group": "Ibam", "share_of_atoms": 0.182, "formation_energy_eV_per_atom": -0.192, "structure_is_from": "the Materials Project"}], "energy_above_that_mixture_meV_per_atom": 14}, "structure": {"cell": {"a": 9.669, "b": 3.629, "c": 10.852, "beta": 106.54}, "sites": [["Au", "4i", 0.2017, 0, 0.2799], ["Au", "4i", 0.2924, 0, 0.9182], ["Au", "4i", 0.3762, 0, 0.5473], ["Au", "4i", 0.4567, 0, 0.1861], ["Zn", "2a", 0, 0, 0], ["Zn", "4i", 0.0906, 0, 0.6356]], "relaxed_in": "r²SCAN", "before_relaxation": {"source": "a calculated one from the Alexandria database", "space_group": "C2/m", "cell": {"a": 9.71, "b": 3.734, "c": 10.888, "beta": 106.98}, "sites": [["Au", "4i", 0.1984, 0, 0.2789], ["Au", "4i", 0.29, 0, 0.9167], ["Au", "4i", 0.3756, 0, 0.5469], ["Au", "4i", 0.456, 0, 0.1856], ["Zn", "2a", 0, 0, 0], ["Zn", "4i", 0.0918, 0, 0.6366]]}}, "notes_on_the_results": {"notes": ["The relaxed crystal is itself among the listed phases, one from Alexandria.", "No lower state came from starting with parallel spins."]}, "run_times": {"relaxation_and_ground_state": ["The learned potential PET-MAD, first guess at the structure, which DFT may not use (11 atoms): 13 s on 4 vCPUs (Intel Xeon).", "r²SCAN single point, 2 runs (11 atoms): 11 s (180 k-points, light settings) and 12 s (48 k-points, spin-polarised) on 4 vCPUs (AMD EPYC).", "r²SCAN single point, 3 runs (11 atoms): from 8 s (180 k-points, spin-polarised, light settings) to 13 s (540 k-points) on 16 vCPUs (AMD EPYC), summing to 30 s.", "r²SCAN relaxation, 2 runs (11 atoms, 7 steps): 16 s (200 k-points) and 26 s (540 k-points) on 16 vCPUs (AMD EPYC).", "r²SCAN single point with band energies (11 atoms, 288 k-points, bands at 314 k-points): 23 s on 16 vCPUs (AMD EPYC).", "r²SCAN single point with density of states (11 atoms, 135 k-points, 1,080-point k-mesh for the density of states): 18 s on 16 vCPUs (AMD EPYC).", "r²SCAN+SOC single point with density of states (11 atoms, 135 k-points, 1,080-point k-mesh for the density of states): 61 s on 16 vCPUs (AMD EPYC).", "Together these used 49 vCPU-minutes."]}}